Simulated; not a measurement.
{"film": "amorphous In–Ga–Zn oxide (In:Ga:Zn = 1:1:4)", "defect": "two H in an oxygen vacancy", "series": "Pairs of H in oxygen vacancies in amorphous In–Ga–Zn oxide (In:Ga:Zn = 1:1:4), from site to site", "method": "Plane-wave PAW DFT in our DFT code, at the one k-point (¼, ¼, ¼) and at the film's own fixed lattice. r²SCAN found the structures, with the middle of a smooth cutoff at 330 eV in the searches and then at 540 eV. HSE06, DD-PBE0 and HISS are single points at those structures, at 510 eV. DD-PBE0 has 1/ε∞ = 0.272 of exact exchange, by the film's calculated ε∞, and HISS is a double range-separated hybrid. An even number of electrons was relaxed without spin, and then tested for a lower magnetic state in r²SCAN, but in the hybrids only at saddles with a narrow gap. \"HSE06, relaxed\" is no single point, but has each structure converged again in HSE06. At each charge DFT relaxed starting structures about the site, and for a full shell that stayed there a learned potential proposed more. The lowest form at the site was taken, which needn't be the lowest in the cell. Where hops were searched, it then settled, step by step, into any lower minimum that it reaches with its electrons kept, either over less than 0.2 eV or, if that minimum is no hop away, by a way no higher than its lowest hop. Values are for the settled form unless they say otherwise. At charge 0 only forms with both H on metals were searched, and others may lie lower. At +2, which was searched less widely, the pair is H₂, or one H on metal with a hydroxyl near it. A formation energy has the Fermi level at the conduction edge, counts O from ½O₂ and H from ½H₂ at rest, and has Kumagai and Oba's correction for a charge's images. A level (q/q′) is the Fermi level at which those charges tie. Levels are counted from the same method's conduction edge in the perfect cell, with its atoms at rest, so a negative one is in the gap and a positive one in the band. That edge is at Γ, from a 2×2×2 mesh. Electrons that spread over more than a quarter of the atoms are the band's, and give no value. Atoms' shares and charges, lengths and harmonic wavenumbers are r²SCAN's. A free energy adds the ideal gas and three modes for each atom that comes or goes, and no other change in the film's vibrations or edges. To see whether the glass itself had relaxed, each full shell's form was undone, with any missing O put back in the best of up to 25 holes. A form one hop away wasn't, and may include such a gain. It's the end of one of the lowest few hops, and others may end lower. In, Ga and Zn count as bonded to O within 2.65, 2.35 and 2.5 Å, and to H within 2.45, 2.2 and 2.25. A bond to O is broken or made if it passes that by 0.15 Å on both sides. Coordinates are in Å from the O, the vacant site, the H or the middle of two H.", "film's_making": "The film is modelled by 6 cubic, periodic and stoichiometric cells of 156 atoms, with no surface and no hydrogen of their own. A learned potential cooled each from a melt, at 10 K/ps from 1,900 to 700 K, at no pressure. 2 more of this film's cells were dropped for beginning to crystallise. r²SCAN relaxed the cells to zero pressure, though a cube keeps a shear stress of about 1 GPa, and aged them: it put a vacancy (neutral, and +2) or a proton at each O, or a hydride beside each metal atom, relaxed, undid that and relaxed again, and kept any form that was over 0.04 eV lower with no O–O or metal–metal bond. A wider search can still find lower ones. A sputtered or ALD film isn't made so, and its structure may differ.", "known_errors": "At 34 sites r²SCAN's search was repeated with twice the effort and another seed. Of their 60 forms, 49 kept their energy within 0.05 eV. Seven came out lower, by up to 0.4 eV (about 30% of r²SCAN's gap), and four higher, by up to 0.75. Forms in five compositions were relaxed again in cells eight times as large, in r²SCAN at the lower cutoff and with no new search. Some bare vacancies then gave their electrons to the band, and fell by 0.4 to 1.5 eV (30% of r²SCAN's gap or more), so the small cell can hold forms that a film wouldn't. They were all three neutral ones whose filled level lay within 0.3 eV of the conduction edge, three of 13 from there to 0.7, and seven of nine at +1 within 0.6, but none of 13 deeper forms. With electrons kept at the defect, 39 levels moved by 0.05 eV (root mean square; 4% of that gap), and 81 formation energies by 0.06, but 20 others, in which more than five atoms move over 0.5 Å, by 0.18 (15%). At the same structures, 16 r²SCAN levels differed in VASP by 0.04 eV, and 40 formation energies by 0.07 (root mean squares; 3 and 5% of the gap). From each method's conduction edge, 29 levels lay on average 0.57 eV higher in r²SCAN than in the RPA with G₀W₀'s edge, and 0.40 higher in HSE06 (19 and 14% of G₀W₀'s gap). DD-PBE0's and HISS's differed from the RPA's by 2 and 5% of it (root mean squares), though their gaps are 17% wider.", "lab_check": "We found no measured thermodynamic level or formation energy of this defect in an amorphous film, so those and their trends with composition are unchecked. HSE06's gap of amorphous InGaZnO₄ is 21% under measured ones, and DD-PBE0's and HISS's are 8 to 9% over.", "cell": {"atoms": "In12 Ga12 Zn48 O84", "side_Å": 12.46, "film's_density_g/cm³": 5.7}, "site": "cell 3, site 145 (GaZn2), an O that was chosen at random, apart from its cell's others", "that_O_in_the_perfect_film": {"its_metals_(and_how_many_O_each_has)": "Ga at 1.82 Å (4 O), Zn at 1.90 Å (4 O), Zn at 1.94 Å (4 O)", "Bader_charge_e": -1.29, "electron's_potential_energy_over_the_mean_at_O_eV": -0.02, "atoms_within_3.5_Å_xyz": "O 0.00 0.00 0.00; Ga -1.81 -0.22 -0.03; Zn 0.75 0.76 -1.57; Zn 0.62 0.94 1.58; O -2.58 1.41 -0.42; O -2.32 -1.30 -1.43; O -2.40 -0.99 1.56; O -1.06 1.96 2.09; O 0.36 -0.22 3.25; O 2.27 1.93 -1.37; O 2.12 2.04 1.47; Ga -1.78 2.77 0.58; O 1.86 -0.43 -2.79; Zn -1.20 -2.94 -1.16; Zn -1.64 -0.30 -2.95; Zn -1.65 0.24 2.99; O -0.36 1.15 -3.20"}, "cell's_gap_eV": {"r²SCAN": 1.22, "HSE06": 2.38, "DD-PBE0": 3.29, "HISS": 3.27, "HSE06, relaxed": 2.44}, "calculated_static_permittivity_in_the_correction": 12.2, "charges": [{"charge": "+2", "starting_structures": "31", "hydrogen_is": "one H on metal and a hydroxyl", "hydrogen": [{"nearest_O_Å": 2.766, "its_metals": "Ga at 1.69 Å (3 O), Zn at 1.75 Å (3 O)", "other_H_Å": 2.456, "Bader_charge_e": -0.45}, {"nearest_O_Å": 0.974, "next_O_Å": 2.06, "between_those_O_Å": 2.72, "nearest_O's_metals": "Zn at 2.01 Å (4 O), Zn at 2.02 Å (4 O), Zn at 2.17 Å (4 O)", "other_H_Å": 2.456, "Bader_charge_e": 0.59}], "from_the_chosen_site_Å": 1.08, "film's_change": {"furthest_move": "Zn by 0.92 Å", "move_over_0.5_Å": "1 Zn and 2 O", "bonds_broken": "1 Zn–O", "bonds_made": "1 Zn–O"}, "atoms_within_3.5_Å_xyz": "H -0.57 0.95 -0.54; H 0.57 -0.95 0.54; O 1.36 -1.30 0.98; O -1.16 -2.03 0.23; Ga -2.23 0.68 -0.41; Zn 0.24 1.73 -1.87; Zn 0.35 2.26 2.05; Zn -1.69 -2.08 -1.54; O -2.86 -0.03 1.18; O -0.12 0.68 3.04; Zn 3.05 -0.93 -0.06; Zn 1.50 -0.44 2.79; Zn 0.31 -3.19 0.80; O 1.33 0.48 -3.01; O -2.78 -0.40 -1.78", "H's_wavenumbers_cm⁻¹": [3588, 1469, 966, 906, 787, 632], "formation_energy_eV": {"r²SCAN": 2.73, "HSE06": 3.04, "DD-PBE0": 3.82, "HISS": 3.92, "HSE06, relaxed": 3.09}, "of_which_the_images'_correction_in_r²SCAN_eV": 0.46, "to_add_for_a_free_energy_eV": {"for its O, against 0.2 bar of O₂": {"100 °C": -0.4}, "for its H, against 0.05 bar of H₂": {"100 °C": 0.75}, "note": "Those two gases can't be in equilibrium together. In H₂, water sets a far lower potential for O, which wasn't calculated."}}, {"charge": "+1", "starting_structures": "2, of which 1 trapped their charge elsewhere in the film and 1 gave electrons to the conduction band", "no_form": "r²SCAN found none here, and the hybrids weren't tried."}, {"charge": "0", "starting_structures": "39", "hydrogen_is": "two H on metals", "hydrogen": [{"nearest_O_Å": 2.94, "its_metals": "Zn at 1.67 Å (3 O), Zn at 1.71 Å (3 O)", "other_H_Å": 2.517, "Bader_charge_e": -0.44}, {"nearest_O_Å": 2.755, "its_metals": "Ga at 1.73 Å (3 O), Zn at 1.73 Å (3 O), Zn at 1.96 Å (3 O)", "other_H_Å": 2.517, "Bader_charge_e": -0.47}], "from_the_chosen_site_Å": 0.96, "film's_change": {"furthest_move": "O by 1.85 Å", "move_over_0.5_Å": "1 O and 1 Ga", "bonds_broken": "2 Zn–O", "bonds_made": "1 Zn–O"}, "atoms_within_3.5_Å_xyz": "H 0.80 0.66 0.71; H -0.80 -0.66 -0.71; Ga -1.84 0.08 0.45; Zn 1.28 1.26 -0.77; Zn -0.94 0.18 -2.22; O -1.82 1.86 0.10; Zn -0.63 -2.60 -0.50; Zn 1.19 1.37 2.22; O -1.83 -0.55 2.17; O 0.23 1.72 -2.44; O -0.28 -2.76 1.26; O 2.31 0.02 -2.00", "H's_wavenumbers_cm⁻¹": [1478, 1337, 1163, 1018, 694, 551], "formation_energy_eV": {"r²SCAN": 4.17, "HSE06": 4.12, "DD-PBE0": 4.13, "HISS": 4.32, "HSE06, relaxed": 4.11}, "a_lower_form_one_hop_away": {"hop": "from two H on metals to one H on metal and a hydroxyl", "barrier_in_r²SCAN_eV": 1.47, "formation_energy_eV": {"r²SCAN": 3.43, "HSE06": 3.32, "DD-PBE0": 3.35, "HISS": 3.6, "HSE06, relaxed": 3.32}}, "to_add_for_a_free_energy_eV": {"for its O, against 0.2 bar of O₂": {"100 °C": -0.4}, "for its H, against 0.05 bar of H₂": {"100 °C": 0.62}, "note": "Those two gases can't be in equilibrium together. In H₂, water sets a far lower potential for O, which wasn't calculated."}}], "level_(+2/0)_from_the_conduction_edge_eV": {"r²SCAN": 0.72, "HSE06": 0.54, "DD-PBE0": 0.16, "HISS": 0.2, "HSE06, relaxed": 0.51}, "that_level_with_the_lower_forms_one_hop_away_eV": {"r²SCAN": 0.35, "HSE06": 0.14, "DD-PBE0": -0.24, "HISS": -0.16, "HSE06, relaxed": 0.11}, "stable_charge_at_the_conduction_edge,_before_any_hop": {"r²SCAN": "+2", "HSE06": "+2", "DD-PBE0": "+2", "HISS": "+2", "HSE06, relaxed": "+2"}, "those_methods_agree_on_it": true, "formation_energy_of_this_site's_vacancy_with_no_H,_before_any_settling_elsewhere,_by_charge_eV": {"+2": {"r²SCAN": 3.9, "HSE06": 4.26, "DD-PBE0": 5.06, "HISS": 5.24, "HSE06, relaxed": 4.32}, "0": {"r²SCAN": 3.75, "HSE06": 3.62, "DD-PBE0": 3.69, "HISS": 4.15, "HSE06, relaxed": 3.61}}, "energy_of_filling_it_from_H₂,_for_each_H,_with_electrons_at_the_conduction_edge_eV": {"from charge 0 to 0": {"r²SCAN": 0.21, "HSE06": 0.25, "DD-PBE0": 0.22, "HISS": 0.09, "HSE06, relaxed": 0.25}, "from charge +2 to 0": {"r²SCAN": 0.14, "HSE06": -0.07, "DD-PBE0": -0.46, "HISS": -0.46, "HSE06, relaxed": -0.1}}, "notes": ["In DD-PBE0 and HISS, the other charge is the stable one after that hop."], "note_on_the_runs": "A run of rough relaxations has up to four, with the time of all and the steps of the longest.", "run_times": ["rough r²SCAN relaxations of a search, in our DFT code, 23 runs (156 to 157 atoms): 44 to 374 s each on 8 vCPUs (AMD EPYC).", "relaxations with a learned potential, and not DFT, 2 runs (157 atoms): 5 to 6 s each on one shared H100.", "r²SCAN relaxation and single point, in our DFT code, 2 runs (157 atoms): 229 to 244 s each on 8 vCPUs (AMD EPYC).", "single points in HSE06, DD-PBE0, HISS, with the search for lower states, in our DFT code, 3 runs (156 to 157 atoms): 36 to 57 s each on one H200.", "HSE06 relaxation and single point, in our DFT code, 3 runs (156 to 157 atoms): 19 to 30 s each on one H200.", "r²SCAN force constants by finite differences, in our DFT code, 3 runs (156 to 157 atoms): 240 to 565 s each on 8 vCPUs (AMD EPYC).", "the molecule O₂ in each method, in our DFT code (2 atoms): 50 s on one H200.", "the molecule H₂ in each method, in our DFT code (2 atoms): 51 s on one H200.", "r²SCAN relaxation and single point, in our DFT code (156 atoms): 13 s on one H200.", "single points in r²SCAN, HSE06, DD-PBE0, HISS, with the search for lower states, in our DFT code (156 atoms): 111 s on one H200.", "single points in HSE06, with the search for lower states, in our DFT code (156 atoms): 31 s on one H200."]}